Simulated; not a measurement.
{"formula": "MnSiF6", "space_group": "R-3", "property": "Bader charges", "method": {"name": "r²SCAN+U (U = 1.7 eV on Mn), with Bader's analysis of the density", "program": "our DFT code", "known_error": "In our tests on over 100 crystals, our DFT code's and VASP's mean charges of an element differed by 0.01 e in the median, and by about 0.3 e at most, in perchlorates, where our DFT code's match a calculation with all the electrons."}, "notes": ["A Bader charge is not an oxidation state: in a salt it's usually smaller, and in an alloy it also counts how the atoms share the space.", "Our own script averages the atoms' charges, and gives any maximum of the density on a bond between two like atoms of a non-metal or metalloid to those atoms.", "The remaining notes are on the crystal's structure and ground state.", "In our tests on five chlorides and bromides, the gap in r²SCAN with a U was up to 1.5 eV too narrow. We have tested no fluoride, whose gap may be several eV too narrow.", "r²SCAN+U can choose the wrong magnetic order, or give one to a crystal that really has none."], "caution": "The crystal's structure or ground state is in some doubt; see the notes after the results.", "structure": {"cell": {"a": 4.994, "c": 13.263}, "sites": [["Mn", "3a", 0, 0, 0], ["Si", "3b", 0, 0, 0.5], ["F", "18f", 0.0429, 0.4062, 0.2404]], "relaxed_in": "r²SCAN+U (U = 1.7 eV on Mn)", "starting_structure": "a calculated one, made by putting other elements into a structure from the Materials Project or the Crystallography Open Database and relaxing it with the learned potential PET-OMat"}, "values": {"mean_charges_e": {"Mn": 1.71, "Si": 3.42, "F": -0.86}, "mean_basin_volumes_Å3": {"Mn": 10.0, "Si": 2.3, "F": 13.8}}, "ground_state": {"method": "r²SCAN+U", "program": "our DFT code", "energy_above_hull_meV_per_atom": 0, "magnetic_order": "antiferromagnetic", "kind_of_order_is_decided_in_this_method": false}, "notes_on_the_results": {"notes": ["The remaining notes are on the crystal's structure and ground state.", "The magnetic order is undecided, since the lowest states are too close to rank with confidence.", "The gap depends on the order: in r²SCAN+U and on the same k-points, another state, with a net moment of 5.0 μB per formula unit, has a gap that is 0.37 eV narrower."]}, "run_times": {"this_property": ["Our DFT code, r²SCAN+U single point with Bader charges (16 atoms, 256 k-points, spin-polarised): 7 s on 16 vCPUs (AMD EPYC)."]}}